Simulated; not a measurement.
{"formula": "Li3Au3Zn2", "space_group": "Immm", "property": "plasma frequency and Fermi velocity", "method": {"name": "r²SCAN", "program": "The DFT code and BoltzTraP2 26.3.1", "known_error": "In our tests on 28 metals, its plasma frequencies missed the measured ones by 13% in the median and were mostly too high, most of all in the magnets Fe and FeSn, at 1.7 and 2.6 times the measured."}, "notes": ["BoltzTraP2 interpolated the bands from 1972 irreducible k-points. The sums over the Fermi surface are at 300 K, without spin–orbit coupling. The plasma frequency is Drude's, unscreened. All electrons are taken to have one mean free path λ, which isn't calculated. Correlations that make electrons heavier are left out."], "structure": {"cell": {"a": 3.867, "b": 3.945, "c": 15.545}, "sites": [["Li", "2a", 0, 0, 0], ["Li", "4j", 0.5, 0, 0.3755], ["Au", "2c", 0.5, 0.5, 0], ["Au", "4j", 0.5, 0, 0.1323], ["Zn", "4i", 0, 0, 0.2514]], "relaxed_in": "r²SCAN", "starting_structure": "a calculated one from the Alexandria database"}, "values": {"plasma_frequency_eV": 6.67, "rms_fermi_velocity_1e5_m_per_s": 10.4, "resistivity_times_mean_free_path_1e-16_ohm_m2": 12.4, "lowest_plasma_frequency_eV": 6.14, "highest_plasma_frequency_eV": 7.13, "resistivity_times_mean_free_path_along_best_axis_1e-16_ohm_m2": 11.3, "resistivity_times_mean_free_path_along_worst_axis_1e-16_ohm_m2": 14.7}, "ground_state": {"method": "r²SCAN", "program": "dft", "energy_above_hull_meV_per_atom": 2, "magnetic_order": "none"}, "notes_on_the_results": {"notes": ["The plasma frequency is 7.13 eV along b, 6.69 along a and 6.14 along c, with a root mean square of 6.67. On their own k-mesh, these sums have 0.23 states per eV and atom at the Fermi level.", "The resistivity times λ is 11.3 × 10⁻¹⁶ Ω m² along b, 11.7 along a and 14.7 along c, with a harmonic mean of 12.4."]}, "run_times": {"this_property": ["r²SCAN single point with band energies (8 atoms, 392 k-points, bands at 110 k-points): 25 s on 4 vCPUs (Intel Xeon).", "r²SCAN single point with band energies, 7 runs (8 atoms, 392 k-points): from 7 s (bands at 278 k-points) to 26 s (bands at 986 k-points) on 16 vCPUs, summing to 1.9 min.", "BoltzTraP2, band interpolation and Boltzmann transport, 4 runs (8 atoms, 5 bands): from 16 s (110 irreducible k-points) to 50 s (1,972 irreducible k-points) on 4 vCPUs (AMD EPYC), summing to 1.9 min.", "Together these used 39 vCPU-minutes."]}}